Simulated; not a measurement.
{"formula": "CuSbS2", "space_group": "Pnma", "property": "the optical frequencies, with the atoms that move in each", "method": {"name": "lattice dynamics at Γ, starting from the crystal as relaxed in optB88-vdW", "program": "VASP 6.6.1", "run_in": "optB88-vdW", "as_run": ["VASP calculated the vibrations at Γ from displacements in optB88-vdW, for the relaxed crystal."], "in_general": "The harmonic frequencies at the zone centre of the primitive cell are calculated in the ground state's own method and magnetic order, for a metal or an insulator. They leave out the longitudinal shift, anharmonicity and the rest of the zone, so they can't show that a crystal is stable. Against 15 or more crystals' measurements, r²SCAN's and HSE06's highest frequency was typically 2 or 3% off, more if soft. Our DFT code gives the force constants, or VASP the forces on displaced atoms, from which our own scripts take them. The scripts impose the crystal's symmetry and the acoustic sum rule, and find the modes."}, "notes": ["VASP calculated the vibrations at Γ from displacements in optB88-vdW, for the relaxed crystal."], "structure": {"cell": {"a": 6.138, "b": 3.833, "c": 14.55}, "sites": [["Cu", "4c", 0.2504, 0.25, 0.173], ["Sb", "4c", 0.2695, 0.25, 0.9367], ["S", "4c", 0.1253, 0.25, 0.3225], ["S", "4c", 0.3733, 0.25, 0.5978]], "relaxed_in": "optB88-vdW", "starting_structure": "a measured one from the Crystallography Open Database"}, "values": {"lowest_optical_vibration_at_Γ_in_cm⁻¹": 30, "highest_vibration_at_Γ_without_the_longitudinal_shift_in_cm⁻¹": 323}, "notes_on_the_results": {"notes": ["Optical vibrations at Γ in cm⁻¹, each with the element that has the largest share of its kinetic energy: 30 (77% Sb), 36 (82% Sb), 41 (87% Sb), 42 (63% Sb), 46 (48% Cu), 58 (48% Cu), 58 (66% Sb), 60 (79% Cu), 61 (72% Cu), 65 (78% Cu), 67 (52% Sb), 73 (42% Sb), 83 (58% Cu), 98 (60% Sb), 102 (70% Sb), 121 (63% Cu), 124 (67% Cu), 126 (73% Cu), 135 (77% Cu), 139 (38% Cu), 142 (61% Cu), 160 (58% S), 165 (94% S), 167 (73% S), 176 (81% S), 187 (74% S), 195 (88% S), 197 (87% S), 217 (90% S), 225 (81% S), 237 (89% S), 238 (77% S), 241 (83% S), 242 (79% S), 243 (83% S), 264 (86% S), 269 (85% S), 291 (87% S), 295 (88% S), 299 (87% S), 304 (90% S), 307 (87% S), 311 (92% S), 317 (91% S), 323 (88% S). In a polar crystal these are the transverse frequencies.", "Each element's frequency in cm⁻¹, if one of its atoms moved in every primitive cell, all in step, with the other atoms held, as a root mean square over sites and directions: Cu 125, Sb 120 and S 234. That leaves out the forces between an atom and its own copies, the nearest 3.8 Å away, so an atom that moved alone could be far faster. The root mean square of all the frequencies at Γ, with the three acoustic ones as zero, is 186 cm⁻¹."]}, "run_times": {"this_calculation": ["VASP, optB88-vdW forces in one displaced cell for Γ phonons, 32 runs (16 atoms): from 2.9 min (80 k-points) to 20 min (264 k-points) on 16 vCPUs, summing to 4.9 h."]}}